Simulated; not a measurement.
{"formula": "Ba2LaSe3", "space_group": "P-3m1", "property": "optical response and colour of a metal", "method": {"name": "r²SCAN+rVV10", "program": "dft", "known_error": "In our tests on 21 metals, its reflectance near 633 nm missed the measured one by 4 percentage points in the median, but by 19 to 28 in copper, TiN and AuAl₂, and in an earlier test by 38 in VN."}, "notes": ["The spectrum is that of independent particles, without local fields or spin–orbit coupling. The free electrons' damping isn't calculated, but taken as 0.1 eV. The transitions between bands are smeared by 0.1 eV, and their lifetimes, which would smooth peaks and dips, are left out.", "A reflectance is a flat surface's at normal incidence, and the colour is that of its mirror reflection in daylight. They and ε are means over polarisations. The film is free-standing and has that mean ε, and the sunlight is AM1.5G. The sphere is far smaller than the wavelength, and a value for a range is a mean over photon energy. The dip is the lowest clear local minimum from 390 to 750 nm, and its place is only rough.", "r²SCAN+rVV10 misplaces the f levels of La, so the transitions from or to them are unreliable.", "The lowest plasmon is taken as the first energy at which ε₁ rises through zero with an ε₂ under 2, or under 5 if that zero is sharp. The strongest peak of energy loss can lie far higher."], "structure": {"cell": {"a": 4.491, "c": 11.27}, "sites": [["Ba", "2d", "1/3", "2/3", 0.3275], ["La", "1a", 0, 0, 0], ["Se", "1b", 0, 0, 0.5], ["Se", "2d", "1/3", "2/3", 0.8515]], "relaxed_in": "r²SCAN+rVV10", "starting_structure": "a calculated one from the Open Quantum Materials Database"}, "values": {"unscreened_plasma_energy_of_free_electrons_eV": 2.7, "least_unscreened_plasma_energy_over_polarisations_eV": 1.47, "polarisation_of_plasmon_and_onset": "across c", "lowest_plasmon_eV": 1.3, "interband_onset_eV": 0.4, "width_of_clear_window_above_plasmon_eV": 0.1, "reflectance_percent": {"450 nm": 15, "550 nm": 7, "633 nm": 8, "650 nm": 9}, "permittivity_at_633_nm": {"ε1": 1.7, "ε2": 1.5}, "dip_in_reflectance": {"wavelength_nm": 600, "reflectance_percent": 5}, "interband_ε2": {"0.5 eV": 20, "0.75 eV": 9.2, "1 eV": 2.5, "1.25 eV": 1.1, "1.5 eV": 1.7, "2 eV": 1.2, "3 eV": 0.7, "5 eV": 6.1}, "colour_CIELAB": {"L*": 34, "a*": 3, "b*": -20, "C*": 20}, "sunlight_absorbed_by_an_opaque_piece_percent": 72, "daylight_through_a_10_nm_film_percent": 93, "width_of_hyperbolic_range_eV": 0.18, "absorption_of_a_small_sphere_in_water_um2_per_um3": {"400 to 700 nm": 4.3, "700 to 1350 nm": 21}, "mean_interband_ε2_from_800_to_2500_nm": 6.9}, "ground_state": {"method": "r²SCAN+rVV10", "program": "dft", "energy_above_hull_meV_per_atom": 29, "magnetic_order": "none"}, "notes_on_the_results": {"notes": ["The free electrons' plasma energy is 2.70 eV (3.1 across c and 1.5 along c). The plasmon is given for light polarised across c, where the crystal conducts best. With the transitions between bands, the lowest plasmon lies at 1.30 eV, where that polarisation's ε₁ rises through zero and ε₂, with the free electrons' part, is 1.2. By axis, the lowest plasmons are: 1.30 eV across c and 1.38 eV (a zero at 0.25 eV is too damped) along c.", "Up to 8 eV, the mean ε₂ of the transitions between bands has local peaks of 27 at 0.6 eV, 2.6 at 1.7 eV and 7.7 at 6.2 eV. For light polarised across c, the ε₂ of the transitions between bands first reaches 1 at 0.40 eV. It stays under 1 from the plasmon up to 1.41 eV, which is a clear window of 0.10 eV.", "At 633 nm, depending on the polarisation, it reflects 7% across c and 9% along c, a contrast of 2 points.", "Between 0.5 and 5 eV, a small sphere of it in water absorbs with its most prominent peak at 1.09 eV, where its cross-section for each volume is 54 μm² per μm³ and ε is −3.3 + 1.6i for the polarisation that absorbs most. The sphere's plasmon needs ε₁ near −3.5 and a small ε₂.", "From 0.3 eV, the lowest energy that is looked at, to 0.48 eV the crystal is hyperbolic: ε₁ is negative for one polarisation and positive for another, and in both larger in size than ε₂. The loss matters least at 0.38 eV, where ε is −53 + 17i across c and 32 + 8.7i along c. Its upper end is set by the positive ε₁, and just beyond it ε is 46 + 46i along c."]}, "run_times": {"this_property": ["r²SCAN+rVV10 single point with independent-particle optics (6 atoms, 400 k-points, 115 bands, k·p interpolation between the k-points): 53 s on 4 vCPUs (AMD EPYC)."]}}